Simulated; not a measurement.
{"formula": "Bi2FeO(SeO3)2Cl3", "space_group": "P2_1/m", "property": "magnetic ground state among collinear orders", "method": {"name": "r²SCAN+U+rVV10 (U = 2.5 eV on Fe)", "program": "dft", "known_error": "On oxides and halides with a U in our tests, it told rightly whether a magnet has a net moment or is an antiferromagnet in 158 of 184, missed measured ordered moments by 0.3 μB on average, and gave an order to 10 of 11 that really have none. Its competing phases and elements may have used any of our builds. Put on one zero, their energies agreed within 0.13 meV per atom in nine of ten, but about one magnetic run in fifty ended in another state."}, "notes": ["The moments are spins alone, and a site's is that within a sphere whose radius is about 0.4 of its atom's shortest bond.", "A label such as O4 counts that element's sites, in the structure's order.", "The values with spin–orbit coupling rest on a further run, with no atom moved and the spins started along c. All the others leave it out.", "In our tests on oxides, the gap in r²SCAN with a U missed measured ones by 0.5 eV on average, and was about as often too wide as too narrow."], "caution": "Some of these results are doubtful; see the notes after them.", "values": {"magnetic_order": "antiferromagnetic", "kind_of_order_is_decided_in_this_method": true, "net_moment_μB_per_formula_unit": 0.0, "site_moments_μB": {"Fe": [3.97, -3.97], "O4": [0.06, -0.06], "O5": [0.06, -0.06]}, "with_spin_orbit": {"sizes_of_spin_moments_μB": {"Fe": 3.97}}, "without_it_on_the_same_k_points": {"sizes_of_spin_moments_μB": {"Fe": 3.97}}, "list_of_orders": [{"order": "spins opposed in all of the Fe–Fe pairs at 3.57 Å, all at 8.51 Å and none at 8.60 Å", "energy_meV_per_magnetic_atom": -50}, {"order": "spins opposed in all of the Fe–Fe pairs at 3.57 Å, none at 8.51 Å and all at 8.60 Å", "energy_meV_per_magnetic_atom": -50}, {"order": "spins opposed in all of the Fe–Fe pairs at 3.57 Å, all at 8.51 Å and all at 8.60 Å", "energy_meV_per_magnetic_atom": -50}, {"order": "the ground state's order (spins opposed in all of the Fe–Fe pairs at 3.57 Å, none at 8.51 Å and none at 8.60 Å)", "energy_meV_per_magnetic_atom": -50}, {"order": "parallel spins", "energy_meV_per_magnetic_atom": 0}]}, "structure": {"cell": {"a": 8.518, "b": 7.123, "c": 8.599, "beta": 107.11}, "sites": [["Bi", "2e", 0.2176, 0.25, 0.7717], ["Bi", "2e", 0.3083, 0.25, 0.2605], ["Fe", "2a", 0, 0, 0], ["Se", "2e", 0.7584, 0.25, 0.6781], ["Se", "2e", 0.8935, 0.25, 0.2889], ["Cl", "2e", 0.48, 0.25, 0.0275], ["Cl", "4f", 0.3824, 0.0142, 0.6182], ["O", "2e", 0.099, 0.25, 0.3759], ["O", "2e", 0.1059, 0.25, 0.0187], ["O", "2e", 0.934, 0.25, 0.6288], ["O", "4f", 0.1294, 0.5616, 0.8436], ["O", "4f", 0.2068, 0.562, 0.185]], "relaxed_in": "r²SCAN+U+rVV10 (U = 2.5 eV on Fe)", "starting_structure": "a measured one from the Crystallography Open Database"}, "ground_state": {"method": "r²SCAN+U+rVV10", "program": "dft", "energy_above_hull_meV_per_atom": 0}, "notes_on_the_results": {"notes": ["By their coarse meshes of k-points, the list's energies can be several meV off.", "Spins are opposed in all of the Fe–Fe pairs at 3.56 Å. The spins form alternating (010) layers, 3.6 Å apart.", "This is the lowest state found from 13 collinear starts. The list's distances and energies, per Fe, are from rougher runs with fewer k-points, on the structure relaxed from parallel spins. With the two compared states relaxed and with the full k-points, this state lies 52 meV per Fe below parallel spins. The order that is lowest in the list has no final run to set against this one, so the pattern of the opposed spins is in doubt. The list leaves out further states, from −26 up."]}}